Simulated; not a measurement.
{"material": "amorphous SiO₂/largely crystalline HfO₂ with an oxide layer of 75% Tl and 25% Ti", "family": "dipole layers between amorphous silica and largely crystalline hafnia", "design": {"dopant": "Tl", "codopant": "Ti", "share": 25}, "added_cations_1e14_per_cm2": {"Ti": 1.81, "Tl": 5.44}, "method": "Learned potentials made this structure. NEP89 quenched the two films, and PET-MAD relaxed them, and then, with every mass set to 25 u, melted the middle of the stack at 5000 K, held it at 3200 K for 4.5 ps, cooled it to 1400 K in 9 ps and then to 100 K, and relaxed it. r²SCAN at 500 eV (PAW, Γ point, dipole correction) then relaxed it for up to 12 steps, towards 0.12 eV/Å. Atoms tagged 0 stayed where the potentials put them, and those tagged 2 moved as one body. The undoped stacks' and crystalline oxides' values were calculated beforehand in the DFT code, with the same PAW files. A threshold shift is the vacuum step of a blank, which is the same stack with a layer of HfO₂, less this stack's.", "check_against_measurements": "This method missed its check: for six elements, differences between mean shifts were 0.32 V off, where 0.25 was allowed and predicting no change gives 0.44. That supports a large change's direction, and not its size. The other quantities are unchecked. Measured with Ti alone, in other stacks: about +0.25 V for 1 nm of its oxide (Maeng et al., Applied Physics Letters 96, 082905, 2010). No measured shift was compared for Tl.", "limits": "There is no silicon channel, gate metal or fixed charge, and the layer was put at the interface by hand. The potentials have no explicit long-range electrostatics. PET-MAD's energies favour large dipoles more than r²SCAN's do, so it probably exaggerates differences between layers. The slab's free faces can set its gap. The melt's height is fixed by an assumed volume for each oxide, which the added thickness mostly repeats.", "note": "This is one small glass. Its step scatters from glass to glass by 0.6 to 1.2 V, depending on the layer, so only the mean of many is a prediction. A state's shares are as the DFT code divides it among the atoms, and another division would give other shares.", "zero_of_the_shifts": "The blank only adds HfO₂ to HfO₂, which should shift nothing, yet its vacuum step lies 0.26 ± 0.05 V from that of the stack with no layer, for an unknown cause. So the zero of these shifts is unsure by about that much, and those from the blank were mostly more negative than the measured ones.", "threshold_shift_of_all_cells_V": {"mean": -0.962, "standard_error": 0.072, "cells": 125, "mean_from_the_stack_with_no_layer": -0.69}, "r2SCAN": {"vacuum_step_hafnia_less_silica_eV": 0.856, "slab_gap_eV": 2.481, "highest_filled_state_shares": {"Si": 0.0, "O": 0.95, "Hf": 0.04, "Tl": 0.0, "Ti": 0.0}, "lowest_empty_state_shares": {"Si": 0.01, "O": 0.21, "Hf": 0.04, "Tl": 0.01, "Ti": 0.74}, "threshold_shift_V": -3.161, "largest_force_left_eV_per_angstrom": 0.101, "dopants": {"Ti": {"effective_coordination_number": 4.82, "oxygen_bond_angstrom": 1.911, "share_of_its_oxygens_on_Si": 0.4, "share_of_its_oxygens_on_Hf": 0.7}, "Tl": {"effective_coordination_number": 3.7, "oxygen_bond_angstrom": 2.69, "share_of_its_oxygens_on_Si": 0.32, "share_of_its_oxygens_on_Hf": 0.73}}, "Si_O_Si_bridges": 44, "oxygens_on_one_Si": 9, "O_O_bonds": 0}, "structure_from_the_learned_potentials": {"cell_angstrom": [10.5, 10.5, 29.0], "elements": "Si O Si Si Si O O Si O O Si O O O O O Si O Si O O O O Si O Si Si O O O O Si O O O Si Si Si O O O Si Si Si Si O Si O O O O O O Si O O Si O O O O O O O O O Si O O Si O O Hf Hf O O O O Hf O Hf O O O O O O O Hf O O O O Hf Hf O O O Hf Hf O O Hf Hf O O O Hf O O O O O O O Hf Hf O Hf O O O O O O O O Hf O Hf O Hf Hf O O Hf O Hf O Hf O Hf Hf O O O O Tl Tl Ti O Tl O O Tl Tl Ti Tl O", "tags": "000101000001100001110101011000110100001110110110101011000011010011101011212221211122111211212222122122212211221122212211112211121211211221221111111111111111111", "positions_angstrom": [[4.517, 4.554, 6.168], [3.075, 4.313, 6.861], [4.161, 9.939, 6.185], [6.84, 5.561, 15.431], [8.043, 7.101, 6.251], [4.141, 0.385, 10.246], [4.951, 3.144, 5.511], [3.866, 0.668, 8.666], [1.1, 3.578, 8.528], [8.564, 9.489, 8.616], [5.426, 1.963, 6.528], [7.826, 0.014, 10.973], [0.699, 3.259, 12.698], [9.339, 2.092, 8.256], [1.422, 2.11, 6.421], [8.844, 5.83, 5.654], [1.598, 0.598, 7.001], [4.104, 9.567, 12.588], [1.966, 2.432, 12.144], [8.976, 8.443, 11.058], [9.036, 8.365, 6.313], [4.018, 5.938, 11.351], [6.899, 2.22, 7.094], [8.568, 4.145, 13.602], [2.257, 0.732, 8.48], [3.623, 9.537, 11.051], [7.816, 9.112, 10.027], [7.51, 6.721, 7.748], [4.508, 1.939, 7.882], [8.569, 0.456, 6.359], [9.51, 5.115, 12.633], [8.763, 9.728, 12.122], [5.689, 4.797, 7.275], [2.46, 5.399, 13.549], [2.621, 10.382, 5.966], [6.006, 6.187, 8.047], [9.541, 4.578, 6.37], [8.461, 1.982, 6.875], [3.966, 8.176, 10.295], [6.447, 8.329, 10.072], [10.234, 10.404, 12.336], [9.264, 9.726, 7.149], [2.863, 5.114, 12.017], [5.197, 7.156, 10.78], [1.624, 3.633, 6.975], [1.335, 1.6, 10.856], [1.193, 0.273, 11.82], [5.227, 0.574, 5.713], [5.719, 6.043, 9.63], [0.638, 4.596, 6.11], [1.367, 5.297, 11.207], [5.017, 7.252, 7.326], [4.186, 8.97, 17.336], [4.834, 8.412, 13.518], [9.304, 4.631, 8.003], [4.519, 5.859, 5.177], [5.155, 7.275, 5.7], [0.322, 10.137, 7.194], [5.656, 4.467, 15.594], [3.844, 7.575, 14.552], [6.736, 7.377, 5.316], [9.312, 3.627, 14.953], [4.384, 8.617, 5.278], [4.37, 9.854, 7.824], [7.913, 2.918, 12.807], [9.791, 3.743, 10.442], [0.088, 4.401, 11.72], [8.979, 3.137, 5.853], [5.612, 7.528, 12.38], [10.008, 3.449, 8.888], [3.176, 3.462, 11.909], [0.469, 5.616, 16.332], [3.738, 2.971, 22.303], [1.936, 2.37, 18.928], [8.981, 1.56, 21.818], [3.74, 1.599, 23.777], [1.99, 4.089, 22.001], [5.799, 4.49, 18.867], [0.239, 2.974, 22.298], [7.826, 5.382, 16.741], [9.041, 9.061, 19.309], [7.616, 0.559, 15.591], [5.486, 1.56, 21.817], [3.736, 6.858, 23.748], [6.922, 9.35, 17.342], [0.271, 8.649, 20.208], [8.967, 7.27, 18.295], [1.993, 9.346, 21.989], [4.663, 4.176, 17.28], [8.54, 0.52, 19.024], [7.238, 4.419, 23.822], [5.46, 2.204, 17.572], [3.735, 4.416, 23.823], [0.241, 8.229, 22.269], [5.486, 5.567, 23.387], [8.987, 4.086, 22.006], [8.93, 4.567, 18.873], [3.744, 9.655, 23.807], [8.991, 0.304, 23.395], [10.44, 7.696, 16.793], [5.486, 4.087, 22.011], [0.24, 4.419, 23.816], [7.241, 8.225, 22.273], [5.47, 2.292, 19.697], [0.237, 6.859, 23.741], [5.484, 6.814, 21.795], [5.77, 0.344, 19.225], [9.098, 2.51, 19.398], [5.495, 9.343, 21.992], [1.99, 6.818, 21.791], [2.917, 3.296, 17.436], [5.762, 7.004, 18.01], [7.235, 1.601, 23.779], [0.242, 9.656, 23.807], [0.24, 1.6, 23.768], [7.103, 0.896, 17.509], [3.742, 8.226, 22.271], [7.235, 6.859, 23.75], [2.181, 6.325, 15.254], [7.213, 8.168, 19.994], [2.087, 1.037, 13.024], [1.693, 7.521, 17.96], [8.982, 6.815, 21.792], [7.245, 9.656, 23.812], [7.29, 2.818, 20.221], [3.622, 2.861, 20.098], [3.696, 6.031, 16.622], [1.99, 5.567, 23.38], [10.433, 9.447, 17.825], [7.236, 2.973, 22.304], [0.397, 2.826, 20.204], [7.46, 5.965, 18.731], [8.988, 5.567, 23.382], [3.695, 8.486, 19.987], [0.265, 2.734, 17.736], [5.493, 0.305, 23.396], [1.994, 1.562, 21.816], [9.61, 4.128, 16.86], [8.99, 9.344, 21.99], [1.994, 0.305, 23.393], [1.963, 9.532, 11.135], [1.895, 9.066, 19.092], [5.489, 8.855, 19.031], [2.238, 0.48, 18.581], [8.936, 8.331, 15.63], [1.196, 7.965, 15.227], [6.406, 7.119, 15.457], [2.758, 5.771, 19.655], [6.064, 1.739, 13.926], [7.433, 9.195, 15.32], [8.274, 2.532, 17.457], [10.21, 0.805, 15.436], [8.014, 9.528, 13.482], [5.592, 9.293, 14.661], [3.361, 0.493, 16.02], [6.911, 2.702, 10.637], [4.802, 7.563, 16.391], [0.749, 7.47, 9.673], [7.509, 5.293, 14.021]]}, "structure_after_r2SCAN": {"cell_angstrom": [10.5, 10.5, 29.0], "elements": "Si O Si Si Si O O Si O O Si O O O O O Si O Si O O O O Si O Si Si O O O O Si O O O Si Si Si O O O Si Si Si Si O Si O O O O O O Si O O Si O O O O O O O O O Si O O Si O O Hf Hf O O O O Hf O Hf O O O O O O O Hf O O O O Hf Hf O O O Hf Hf O O Hf Hf O O O Hf O O O O O O O Hf Hf O Hf O O O O O O O O Hf O Hf O Hf Hf O O Hf O Hf O Hf O Hf Hf O O O O Tl Tl Ti O Tl O O Tl Tl Ti Tl O", "tags": "000101000001100001110101011000110100001110110110101011000011010011101011212221211122111211212222122122212211221122212211112211121211211221221111111111111111111", "positions_angstrom": [[4.517, 4.554, 6.168], [3.075, 4.313, 6.861], [4.161, 9.939, 6.185], [7.049, 6.051, 15.32], [8.043, 7.101, 6.251], [4.18, 0.424, 10.224], [4.951, 3.144, 5.511], [3.866, 0.668, 8.666], [1.1, 3.578, 8.528], [8.564, 9.489, 8.616], [5.426, 1.963, 6.528], [7.814, 0.139, 10.88], [0.776, 3.385, 12.699], [9.339, 2.092, 8.256], [1.422, 2.11, 6.421], [8.844, 5.83, 5.654], [1.598, 0.598, 7.001], [4.175, 9.754, 12.57], [2.069, 2.544, 12.227], [8.968, 8.576, 11.097], [9.036, 8.365, 6.313], [4.205, 5.99, 11.458], [6.899, 2.22, 7.094], [8.697, 4.616, 13.507], [2.257, 0.732, 8.48], [3.66, 9.61, 11.07], [7.817, 9.194, 10.04], [7.51, 6.721, 7.748], [4.508, 1.939, 7.882], [8.569, 0.456, 6.359], [9.708, 5.401, 12.446], [8.776, 9.942, 12.067], [5.689, 4.797, 7.275], [2.53, 5.605, 13.568], [2.621, 10.382, 5.966], [6.006, 6.187, 8.047], [9.541, 4.578, 6.37], [8.461, 1.982, 6.875], [3.98, 8.218, 10.353], [6.467, 8.381, 10.044], [10.249, 10.621, 12.193], [9.264, 9.726, 7.149], [2.996, 5.207, 12.086], [5.27, 7.25, 10.822], [1.624, 3.633, 6.975], [1.524, 1.741, 10.882], [1.26, 0.415, 11.827], [5.227, 0.574, 5.713], [5.75, 6.102, 9.637], [0.638, 4.596, 6.11], [1.573, 5.302, 11.143], [5.017, 7.252, 7.326], [4.417, 9.48, 17.26], [4.991, 8.685, 13.519], [9.304, 4.631, 8.003], [4.519, 5.859, 5.177], [5.155, 7.275, 5.7], [0.322, 10.137, 7.194], [5.871, 4.947, 15.43], [4.026, 7.828, 14.525], [6.736, 7.377, 5.316], [9.464, 4.099, 14.836], [4.384, 8.617, 5.278], [4.37, 9.854, 7.824], [7.9, 3.444, 12.76], [9.875, 3.767, 10.444], [0.233, 4.494, 11.654], [8.979, 3.137, 5.853], [5.718, 7.738, 12.385], [10.008, 3.449, 8.888], [3.314, 3.551, 12.09], [0.665, 6.057, 16.334], [3.959, 3.589, 22.164], [2.142, 2.899, 18.814], [9.202, 2.178, 21.679], [3.961, 2.217, 23.638], [2.212, 4.707, 21.862], [5.996, 5.001, 18.684], [0.46, 3.593, 22.159], [8.031, 5.862, 16.622], [9.24, 9.573, 19.153], [7.758, 0.997, 15.482], [5.708, 2.179, 21.678], [3.957, 7.477, 23.609], [7.204, 9.821, 17.294], [0.482, 9.203, 20.051], [9.193, 7.748, 18.173], [2.214, 9.964, 21.85], [4.873, 4.608, 17.126], [8.761, 1.036, 18.929], [7.46, 5.038, 23.683], [5.662, 2.668, 17.413], [3.956, 5.035, 23.684], [0.462, 8.847, 22.13], [5.708, 6.185, 23.248], [9.208, 4.704, 21.867], [9.152, 5.064, 18.747], [3.965, 10.273, 23.668], [9.212, 0.923, 23.256], [10.649, 8.171, 16.664], [5.707, 4.705, 21.872], [0.462, 5.038, 23.677], [7.462, 8.844, 22.134], [5.684, 2.808, 19.583], [0.459, 7.477, 23.602], [5.705, 7.432, 21.656], [5.994, 0.865, 19.109], [9.311, 3.014, 19.317], [5.717, 9.962, 21.853], [2.212, 7.437, 21.652], [3.097, 3.768, 17.273], [5.981, 7.533, 17.951], [7.457, 2.219, 23.64], [0.464, 10.275, 23.668], [0.461, 2.218, 23.629], [7.314, 1.391, 17.403], [3.964, 8.845, 22.132], [7.457, 7.478, 23.611], [2.368, 6.665, 15.229], [7.444, 8.738, 19.892], [2.1, 1.137, 13.087], [1.923, 8.104, 17.787], [9.204, 7.434, 21.653], [7.466, 10.274, 23.674], [7.49, 3.386, 20.081], [3.845, 3.42, 19.941], [3.894, 6.462, 16.635], [2.211, 6.185, 23.241], [10.598, 9.961, 17.637], [7.457, 3.591, 22.165], [0.615, 3.423, 20.07], [7.689, 6.444, 18.605], [9.209, 6.185, 23.243], [3.9, 9.052, 19.884], [0.442, 3.171, 17.623], [5.714, 0.923, 23.257], [2.215, 2.181, 21.677], [9.792, 4.581, 16.753], [9.212, 9.962, 21.851], [2.215, 0.923, 23.254], [2.001, 9.638, 11.169], [2.124, 9.602, 18.984], [5.707, 9.378, 18.976], [2.441, 1.006, 18.45], [9.12, 8.79, 15.515], [1.367, 8.279, 15.047], [6.589, 7.595, 15.411], [2.67, 6.241, 19.537], [6.191, 2.115, 13.94], [7.576, 9.6, 15.301], [8.454, 3.02, 17.347], [10.451, 1.244, 15.577], [8.011, 9.85, 13.414], [5.683, 9.663, 14.63], [3.533, 1.013, 15.976], [6.845, 3.154, 10.665], [4.976, 8.012, 16.385], [0.7, 7.617, 9.906], [7.785, 5.886, 13.919]]}, "run_times": ["melt and quench of 2 cells with the learned potential PET-MAD, 64 runs (159 atoms): 1,997 to 5,311 s each on 4 vCPUs (AMD EPYC, Intel Xeon).", "r²SCAN relaxation, 125 runs (159 atoms): 112 to 1,273 s each on 16 vCPUs (AMD EPYC, Intel Xeon).", "HSE06 single point, 4 runs (159 atoms): 459 to 720 s each on 16 vCPUs (AMD EPYC)."]}